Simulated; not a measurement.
{"material": "amorphous Zr₅₄Cu₄₆", "family": "amorphous metals", "design": {"base": "Cu", "second": "Zr", "second_percent": 54, "third": null, "third_percent": 0, "fourth": null, "fourth_percent": 0}, "nominal_atomic_percent": {"Cu": 46.0, "Zr": 54.0}, "method": "One cell of this glass, which learned potentials quenched from the melt and DFT then relaxed. One cell's values scatter about the glass's. So fast a quench leaves more disorder than a real glass has, and the composition may really crystallise or unmix. VASP then calculated the cells in r²SCAN at one k-point, without spin. A cell counts as relaxed if no force is over 0.15 eV/Å. For the moduli, our DFT code relaxed the atoms of this cell further, to a tolerance of 0.01 eV/Å, in r²SCAN at one k-point, at VASP's volume and with spin treated as in VASP. No atom moved by more than 0.06 Å. Our DFT code then relaxed the atoms again under each of six strains, at ±1%. A cell gives no moduli if an atom then moves by over 0.15 Å. One k-point is coarse for a metal, so a finer mesh could move the moduli either way. The moduli are Voigt's averages, an upper bound. Neighbours are counted within the mean of their solid-angle shells, and their means are over the atoms. The mean bond length is over all those pairs. The check against measurements used each kind of bond's median instead, and not this mean. The formation energy is from the elements' crystals and molecules, whose runs had their own cutoff and k-meshes, with no correction.", "check_against_measurements": {"summary": "Against measurements on amorphous metals, this method's mean error, and its root-mean-square error in a change, were: density 3% high and 9% (31 cases); Young's modulus 9% low and 17% (58 cases, and 2 with no value). Over amorphous materials of all sorts, they were 1% high and 2% for 50 bond lengths, and 1% high and 13% for 53 coordination numbers. No formation energy or thermal conductivity was compared. Magnetisations were compared almost only for alloys rich in Fe, Co and Ni. The spins start parallel, so a dilute alloy can keep a moment here and really be no ferromagnet, as Co₄₅Y₅₅ did, with 0.12 T. Moduli for which DFT relaxed the atoms under strain, as here, weren't compared with measurements. In those that were, a learned potential proposed how the atoms shift, which relaxes them less fully, and so gives stiffer values. So this record's method is probably further below measured moduli, on average, than that comparison shows.", "properties": {"density": {"bar": "missed, with an error in a change of 9%, against a bar of 5.5% and 80% for predicting no change", "least_change_taken_as_resolved": "10%"}, "Young's modulus": {"bar": "unchecked", "least_change_taken_as_resolved": "22%"}}}, "atoms_in_the_cell": {"Cu": 46, "Zr": 54}, "density_g_per_cm3": 7.273, "youngs_modulus_gpa": 57.937, "mean_coordination": 11.88, "mean_bond_length_angstrom": 2.963, "formation_energy_ev_per_atom": -0.033, "bulk_modulus_gpa": 113.78, "shear_modulus_gpa": 20.47, "failures": [], "structure_from_the_learned_potential": {"cubic_cell_side_angstrom": 12.158, "positions_angstrom": {"Cu": [[0.726, 0.89, 4.518], [3.678, 5.251, 1.503], [9.14, 3.683, 3.655], [11.193, 1.635, 9.389], [2.192, 4.412, 8.128], [5.351, 9.726, 8.172], [4.428, 9.202, 3.918], [8.195, 7.682, 6.145], [6.706, 5.962, 10.939], [3.73, 0.098, 11.324], [10.215, 8.634, 7.639], [0.671, 5.648, 6.309], [4.762, 7.378, 8.937], [0.553, 7.873, 7.4], [4.391, 10.772, 5.969], [10.552, 0.062, 4.507], [8.963, 3.381, 1.317], [10.85, 2.564, 5.163], [2.661, 4.679, 11.289], [5.62, 6.023, 4.191], [10.536, 11.076, 8.631], [11.566, 3.822, 0.8], [2.9, 2.564, 10.086], [1.225, 2.211, 8.344], [11.411, 11.765, 10.813], [2.15, 0.167, 6.588], [9.159, 11.929, 6.834], [9.614, 8.116, 10.13], [6.796, 3.884, 4.653], [9.738, 8.25, 2.956], [11.581, 3.628, 7.398], [4.814, 7.34, 2.286], [6.621, 9.777, 5.86], [1.136, 0.226, 2.21], [8.895, 0.852, 2.264], [0.117, 7.388, 2.897], [6.729, 5.683, 6.401], [10.965, 11.743, 1.109], [4.55, 3.822, 3.321], [6.233, 11.031, 10.189], [8.264, 6.061, 4.098], [2.803, 6.603, 6.977], [6.507, 8.547, 10.382], [11.907, 6.759, 10.91], [1.621, 8.188, 11.72], [9.414, 2.142, 7.197]], "Zr": [[5.585, 9.808, 0.937], [11.261, 1.938, 2.588], [8.941, 10.566, 11.272], [6.623, 5.288, 1.771], [7.74, 6.607, 8.634], [6.313, 12.138, 7.156], [10.995, 6.156, 8.427], [9.967, 5.804, 2.008], [2.123, 6.783, 9.536], [1.252, 10.824, 0.135], [0.19, 3.96, 10.186], [1.105, 5.855, 0.941], [12.155, 9.256, 9.679], [8.014, 9.813, 8.338], [11.702, 0.825, 6.928], [3.787, 9.656, 10.469], [11.884, 10.125, 3.223], [6.704, 2.968, 7.411], [6.128, 11.418, 3.599], [7.208, 3.419, 11.396], [2.643, 9.65, 7.677], [6.794, 0.445, 0.248], [3.897, 0.412, 1.744], [8.202, 1.404, 4.924], [4.443, 3.027, 0.255], [1.632, 12.02, 9.438], [9.101, 10.087, 5.075], [4.647, 1.554, 4.868], [10.819, 7.455, 5.264], [2.109, 3.042, 2.542], [1.678, 3.106, 5.671], [2.56, 11.224, 4.2], [2.801, 5.933, 3.874], [11.926, 4.787, 3.925], [9.274, 4.693, 6.16], [12.075, 10.255, 6.311], [4.997, 7.839, 6.222], [9.186, 3.802, 9.167], [2.528, 8.792, 2.033], [1.191, 1.734, 12.027], [5.501, 1.475, 9.853], [4.364, 4.536, 6.124], [7.962, 7.814, 0.416], [6.649, 2.328, 2.428], [4.416, 6.965, 11.833], [9.605, 5.491, 11.354], [8.594, 10.458, 1.988], [7.037, 8.292, 3.461], [1.779, 8.338, 5.042], [3.815, 1.945, 7.633], [8.479, 0.688, 9.394], [10.0, 1.756, 11.798], [11.073, 8.597, 0.564], [4.782, 4.605, 9.366]]}}, "structure_relaxed_by_dft": {"cubic_cell_side_angstrom": 12.147, "positions_angstrom": {"Cu": [[0.518, 0.555, 4.577], [3.742, 5.348, 1.622], [9.099, 3.527, 3.679], [11.051, 1.79, 9.344], [2.061, 4.398, 7.989], [5.345, 9.596, 8.16], [4.5, 9.204, 3.912], [8.108, 7.593, 6.178], [6.653, 5.952, 10.941], [4.021, 11.9, 11.509], [10.218, 8.532, 7.577], [0.806, 5.567, 6.257], [4.721, 7.327, 8.887], [0.618, 7.782, 7.337], [4.372, 10.657, 5.92], [10.354, 0.044, 4.565], [8.93, 3.462, 1.313], [10.819, 2.445, 5.228], [2.475, 4.712, 11.641], [5.553, 5.901, 4.142], [10.38, 10.821, 8.67], [11.528, 3.973, 0.909], [2.82, 2.992, 9.988], [1.134, 2.201, 8.42], [11.544, 11.87, 10.561], [2.169, 0.076, 6.534], [9.034, 11.788, 6.888], [9.77, 8.219, 10.057], [6.703, 3.826, 4.735], [9.876, 8.391, 2.854], [11.593, 3.583, 7.343], [4.774, 7.415, 2.354], [6.628, 9.769, 5.777], [1.231, 0.427, 2.194], [8.868, 0.965, 2.412], [0.118, 7.552, 3.01], [6.672, 5.524, 6.57], [11.058, 11.807, 0.93], [4.432, 3.711, 3.334], [6.254, 10.983, 10.203], [8.061, 5.915, 4.222], [2.87, 6.686, 7.042], [6.435, 8.506, 10.35], [11.829, 6.824, 10.969], [1.631, 8.239, 11.661], [9.403, 2.009, 7.22]], "Zr": [[5.66, 9.823, 0.847], [11.287, 1.993, 2.64], [9.039, 10.686, 11.237], [6.649, 5.443, 1.639], [7.85, 6.58, 8.7], [6.153, 12.037, 7.293], [11.061, 6.111, 8.409], [9.834, 5.879, 2.089], [2.058, 6.592, 9.6], [1.382, 10.976, 0.064], [0.158, 3.991, 10.303], [1.038, 6.122, 1.123], [0.198, 9.291, 9.573], [7.974, 9.685, 8.328], [11.673, 0.614, 7.097], [3.753, 9.456, 10.428], [11.944, 10.276, 3.132], [6.603, 2.841, 7.431], [6.101, 11.404, 3.53], [7.203, 3.4, 11.314], [2.686, 9.57, 7.642], [6.89, 0.545, 0.289], [3.972, 0.67, 1.8], [8.038, 1.318, 5.024], [4.51, 3.211, 0.194], [1.957, 12.024, 9.432], [9.126, 9.972, 5.07], [4.69, 1.483, 4.906], [10.733, 7.344, 5.23], [2.008, 3.294, 2.37], [1.558, 2.813, 5.506], [2.624, 11.252, 4.101], [2.733, 5.946, 3.956], [11.877, 4.788, 3.988], [9.284, 4.579, 6.138], [12.091, 10.111, 6.179], [5.142, 7.704, 6.156], [9.134, 3.789, 9.065], [2.586, 8.936, 1.912], [1.397, 1.74, 11.914], [5.316, 1.473, 9.947], [4.181, 4.468, 6.107], [8.155, 7.894, 0.235], [6.602, 2.448, 2.487], [4.387, 6.934, 11.836], [9.565, 5.455, 11.286], [8.638, 10.538, 1.979], [7.138, 8.256, 3.311], [1.882, 8.384, 4.96], [3.68, 2.007, 7.642], [8.361, 0.673, 9.453], [10.036, 1.833, 11.799], [11.163, 8.837, 0.512], [4.838, 4.663, 9.26]]}}, "run_times": ["melt and quench on the learned potential PET-MAD-S 1.6, 6 runs (100 atoms): 4,202 to 6,326 s each on 4 vCPUs (AMD EPYC, Intel Xeon).", "tight r²SCAN relaxation in our DFT code, 6 runs (100 atoms): 45 to 145 s each on 16 vCPUs (AMD EPYC, Intel Xeon).", "r²SCAN relaxations in our DFT code at a strain of each sign, 31 runs (100 atoms): 62 to 221 s each on 16 vCPUs (AMD EPYC, Intel Xeon)."]}